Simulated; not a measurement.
{"formula": "La2Al17", "space_group": "R-3m", "property": "Bader charges", "method": {"name": "r²SCAN, with Bader's analysis of the density", "program": "our DFT code", "known_error": "In our tests on over 100 crystals, our DFT code's and VASP's mean charges of an element differed by 0.01 e in the median, and by about 0.3 e at most, in perchlorates, where our DFT code's match a calculation with all the electrons."}, "notes": ["Sites are numbered by element in the order of the structure's list, and are given only where an element's atoms differ by 0.05 e or more.", "A Bader charge is not an oxidation state: in a salt it's usually smaller, and in an alloy it also counts how the atoms share the space.", "Our own script averages the atoms' charges, and gives any maximum of the density on a bond between two like atoms of a non-metal or metalloid to those atoms.", "Electrons between the atoms, as in an electride, count as an atom's unless the density has a maximum there."], "structure": {"cell": {"a": 9.427, "c": 13.605}, "sites": [["La", "6c", 0, 0, 0.3401], ["Al", "6c", 0, 0, 0.0976], ["Al", "9d", 0.5, 0, 0.5], ["Al", "18f", 0.2919, 0, 0], ["Al", "18h", 0.1656, 0.8344, 0.4864]], "relaxed_in": "r²SCAN", "starting_structure": "a calculated one from the Open Quantum Materials Database"}, "values": {"mean_charges_e": {"La": 1.32, "Al": -0.15}, "charges_of_unlike_sites_e": {"Al1": 0.1, "Al2": -0.38, "Al3": -0.16, "Al4": -0.13}, "mean_basin_volumes_Å3": {"La": 23.1, "Al": 17.8}}, "ground_state": {"method": "r²SCAN", "program": "our DFT code", "energy_above_hull_meV_per_atom": 23, "magnetic_order": "none"}, "run_times": {"this_property": ["Our DFT code, r²SCAN single point with Bader charges (19 atoms, 7×7×7 k-mesh): 16 s on 16 vCPUs (AMD EPYC)."]}}